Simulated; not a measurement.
{"material": "amorphous SiZrO₄ on monolayer WSe₂", "family": "amorphous insulators on monolayer channels", "design": {"channel": "WSe2", "host": "Si", "guest": "Zr", "share": 0.5, "nitrogen": 0}, "what": "one periodic stack of amorphous SiZrO₄ and monolayer WSe₂, with two interfaces", "formula": "W12Zr21H8O88Se24Si21", "method": "A stack is periodic, with one perfect trigonal prismatic sheet of 12 formula units between the two faces of a film of the insulator. The film was melted and quenched alone by the learned potential PET-MAD, with every mass set to 25 u, and four hydrogens on each face, which extra anions balance (two H₂O in an oxide). Restraints kept it within 21 Å, the anions apart, and each hydrogen on an anion near its face. That potential, with D3's dispersion, laid the sheet on the film and set the stack's height. Then r²SCAN+rVV10 relaxed its atoms for up to about eight steps at Γ, and r²SCAN at one other k-point lined up the sheet and the film's middle by the potentials at their atoms. The insulator's edges are medians over 6 cells of the glass alone, which PET-MAD quenched and r²SCAN relaxed. They are from PBE0 with 1/ε∞ of exact exchange, in one snapshot of PET-MAD's zero-point and 300 K vibrations. The sheet is cut from the 2H crystal, as r²SCAN+rVV10 relaxes that. Its edges are the free sheet's in HSE06, each moved as spin–orbit coupling moves r²SCAN's. The code is our DFT code, but for the crystal, the spin–orbit shifts and the glass's ε∞, which are VASP's.", "check_against_measurements": {"summary": "This method failed its check, against 20 barriers for holes by photoemission on MoS₂ and WS₂ of one or more layers. A change of insulator was 1.31 eV off (root mean square), where 0.5 was allowed and predicting no change gives 1.28. The values were 1.0 eV off, and the worst, one each of TiO₂ and ZnO, 2.5 eV. Three changes of channel on silica were 0.95 eV off, against 0.57. Six conduction edges by internal photoemission were from 0.4 eV too low to 1.4 eV too high. These figures are from before hydrogen was tethered to the anions in the melt. The channel's gap, which the barrier for electrons subtracts, is unchecked, as are the density, the permittivity and the bonds.", "properties": {}}, "caveats": ["The barriers rest on the dipoles of the film's faces, which the potential and the assumed amount of hydrogen set, and the standard errors leave that out. The potential feels no long-range field, and nothing keeps a film unpolarised. So a stack's barriers are for the film's middle, between faces whose own can differ by 2 eV. An insulator that is grown on a sheet may meet it quite differently, and its screening of the sheet's gap isn't included.", "A stack has a gap if r²SCAN gives it over 0.3 eV at its one k-point. The others are averaged in, and the mean is unsound if they are the majority.", "By our own rule, a cell is partly crystallised if its cations' strongest Bragg peak is over half a perfect crystal's. Glassy ones have 0.15 to 0.4 of it, and some lie between.", "The hybrid's gaps of these glasses can miss those of real films by about 2 eV either way. Silica's is 9.9 eV against a measured 8.9 (Afanas'ev and Stesmans, 2000).", "The quick quench leaves defects in some films, such as molecules of water, or silicon with under four anions."], "against_photoemission": "This very pair wasn't compared. In the check's SiO₂ on multilayer WSe₂, the insulator's conduction edge over the channel's valence edge is 0.41 eV below one group's measured value. This design may miss by another amount.", "this_stack": {"electron_barrier_ev": 2.151, "hole_barrier_ev": 3.395, "r2scan_gap_at_one_k_point_ev": 2.274}, "mean_of_all_stacks": {"electron_barrier_ev": 1.36, "hole_barrier_ev": 4.186, "percent_with_a_gap": 100.0}, "partly_crystallised": false, "strongest_bragg_peak_of_the_cations": 0.24, "closest_pair_across_without_hydrogen": {"atoms": "Se–O", "angstrom": 3.03}, "hydrogens_on_no_anion": 0, "oxygens_with_two_or_more_hydrogens": 1, "silicons_with_under_four_anions": 0, "quench_ps": 13.8, "structure_from_learned_potential": {"lattice_angstrom": [[11.424, 0.0, 0.0], [-5.712, 9.894, 0.0], [0.0, 0.0, 27.485]], "sites_fractional": [["W", 0.143, 0.6579, 0.0601], ["Se", 0.8099, 0.3242, 0.9991], ["Se", 0.8099, 0.3254, 0.1197], ["W", 0.3096, 0.9913, 0.0602], ["Se", 0.9774, 0.659, 0.9993], ["Se", 0.9754, 0.6574, 0.1204], ["W", 0.1428, 0.1579, 0.0596], ["Se", 0.8085, 0.8248, 0.0008], ["Se", 0.8084, 0.8232, 0.12], ["W", 0.3093, 0.492, 0.0595], ["Se", 0.976, 0.1577, 0.9995], ["Se", 0.9766, 0.1585, 0.1205], ["W", 0.476, 0.8243, 0.0602], ["Se", 0.143, 0.492, 0.9991], ["Se", 0.1431, 0.4913, 0.1206], ["W", 0.4759, 0.3241, 0.0592], ["Se", 0.1436, 0.991, 0.9996], ["Se", 0.1426, 0.9917, 0.1205], ["W", 0.6412, 0.656, 0.0598], ["Se", 0.3094, 0.3248, 0.9989], ["Se", 0.3092, 0.3252, 0.1194], ["W", 0.8093, 0.9921, 0.0603], ["Se", 0.4763, 0.6584, 0.9992], ["Se", 0.4761, 0.6572, 0.1205], ["W", 0.6428, 0.1577, 0.0598], ["Se", 0.3099, 0.8248, 0.9997], ["Se", 0.3094, 0.8246, 0.1208], ["W", 0.8099, 0.4915, 0.0592], ["Se", 0.476, 0.1569, 0.9992], ["Se", 0.4765, 0.1588, 0.1204], ["W", 0.9771, 0.8247, 0.0601], ["Se", 0.6429, 0.4911, 0.9987], ["Se", 0.6423, 0.4894, 0.1193], ["W", 0.977, 0.3254, 0.0598], ["Se", 0.6428, 0.9908, 0.9997], ["Se", 0.6431, 0.9918, 0.1207], ["O", 0.8055, 0.504, 0.663], ["Si", 0.5543, 0.1064, 0.3448], ["O", 0.1424, 0.1959, 0.7456], ["O", 0.6807, 0.6779, 0.3241], ["Zr", 0.6866, 0.9462, 0.7254], ["O", 0.9309, 0.4751, 0.5626], ["Si", 0.4588, 0.6057, 0.6941], ["Zr", 0.7301, 0.303, 0.548], ["O", 0.4238, 0.3165, 0.4273], ["O", 0.4385, 0.5516, 0.6369], ["Si", 0.9982, 0.3592, 0.3709], ["Zr", 0.0257, 0.4212, 0.6226], ["Zr", 0.8561, 0.5282, 0.4334], ["Zr", 0.2636, 0.601, 0.316], ["O", 0.1354, 0.0797, 0.4111], ["O", 0.7154, 0.114, 0.5327], ["O", 0.8661, 0.2428, 0.5958], ["Si", 0.3508, 0.0551, 0.5181], ["Zr", 0.6454, 0.5072, 0.6351], ["O", 0.2854, 0.1459, 0.5026], ["Zr", 0.2367, 0.3038, 0.262], ["Zr", 0.7021, 0.6512, 0.7694], ["O", 0.5114, 0.1284, 0.5043], ["O", 0.1893, 0.3121, 0.4647], ["O", 0.6925, 0.821, 0.7713], ["Si", 0.2861, 0.8617, 0.3411], ["O", 0.4313, 0.0853, 0.6787], ["O", 0.2713, 0.2761, 0.3283], ["O", 0.5383, 0.5011, 0.4841], ["O", 0.9501, 0.9209, 0.3163], ["O", 0.3487, 0.333, 0.5807], ["O", 0.8882, 0.7437, 0.8115], ["Zr", 0.3418, 0.3369, 0.4997], ["Si", 0.0204, 0.614, 0.5299], ["Si", 0.5735, 0.6881, 0.3587], ["O", 0.5996, 0.3195, 0.5938], ["O", 0.1571, 0.4728, 0.3668], ["Zr", 0.0466, 0.2, 0.8074], ["O", 0.7692, 0.0091, 0.4596], ["O", 0.9942, 0.338, 0.7862], ["O", 0.2807, 0.7725, 0.3887], ["Zr", 0.2816, 0.7645, 0.4609], ["O", 0.8418, 0.9929, 0.579], ["O", 0.6816, 0.1692, 0.3085], ["O", 0.9238, 0.6382, 0.4946], ["Si", 0.976, 0.873, 0.8468], ["O", 0.2437, 0.8048, 0.7488], ["O", 0.4411, 0.9584, 0.3242], ["O", 0.194, 0.445, 0.5957], ["O", 0.9713, 0.99, 0.6812], ["O", 0.609, 0.6185, 0.6995], ["O", 0.1386, 0.969, 0.7368], ["O", 0.4813, 0.1959, 0.3444], ["O", 0.0688, 0.1294, 0.2501], ["O", 0.6766, 0.7453, 0.487], ["O", 0.3494, 0.4852, 0.7271], ["Si", 0.8284, 0.4809, 0.7203], ["Zr", 0.0159, 0.8875, 0.38], ["Si", 0.5881, 0.6408, 0.5319], ["Si", 0.7423, 0.8593, 0.4456], ["O", 0.4903, 0.5547, 0.3929], ["O", 0.8545, 0.1204, 0.7437], ["O", 0.1251, 0.8816, 0.8326], ["O", 0.1036, 0.7399, 0.5667], ["O", 0.949, 0.3183, 0.3144], ["O", 0.2717, 0.9176, 0.4855], ["O", 0.0557, 0.8235, 0.6485], ["O", 0.8308, 0.0598, 0.2881], ["Si", 0.7304, 0.8613, 0.608], ["O", 0.7, 0.464, 0.7509], ["Zr", 0.6063, 0.0413, 0.467], ["Si", 0.9152, 0.2825, 0.7353], ["Zr", 0.0118, 0.1386, 0.4513], ["O", 0.9519, 0.8314, 0.9035], ["O", 0.9745, 0.7085, 0.3952], ["O", 0.9764, 0.1826, 0.5189], ["Si", 0.8549, 0.1288, 0.5567], ["Si", 0.1334, 0.7507, 0.6242], ["Zr", 0.7948, 0.7056, 0.2665], ["O", 0.2297, 0.3142, 0.8307], ["O", 0.0055, 0.3399, 0.6875], ["O", 0.211, 0.7431, 0.3004], ["O", 0.4304, 0.23, 0.7733], ["O", 0.2202, 0.9568, 0.3544], ["O", 0.2271, 0.1527, 0.6622], ["Si", 0.9295, 0.0035, 0.2707], ["O", 0.6622, 0.5714, 0.2224], ["O", 0.2382, 0.4761, 0.2619], ["Zr", 0.3668, 0.3691, 0.7783], ["O", 0.8819, 0.746, 0.718], ["O", 0.6882, 0.9173, 0.6546], ["O", 0.9697, 0.2225, 0.3984], ["O", 0.6861, 0.503, 0.406], ["O", 0.458, 0.6964, 0.328], ["O", 0.8035, 0.7752, 0.6292], ["O", 0.8348, 0.2426, 0.229], ["Si", 0.1233, 0.0812, 0.7059], ["O", 0.5655, 0.0272, 0.7365], ["O", 0.4749, 0.8487, 0.4747], ["O", 0.4131, 0.5538, 0.5397], ["O", 0.9714, 0.5782, 0.7443], ["O", 0.6121, 0.7653, 0.5717], ["O", 0.3381, 0.0434, 0.5764], ["Zr", 0.5534, 0.2285, 0.7269], ["Si", 0.9282, 0.834, 0.6682], ["O", 0.5334, 0.5245, 0.8031], ["O", 0.4635, 0.75, 0.7032], ["Zr", 0.3157, 0.1784, 0.3748], ["O", 0.8522, 0.8822, 0.2321], ["O", 0.7889, 0.3161, 0.7262], ["Si", 0.545, 0.4752, 0.4257], ["O", 0.9185, 0.4236, 0.3964], ["O", 0.6548, 0.8142, 0.3958], ["O", 0.7543, 0.3635, 0.4829], ["Si", 0.8228, 0.1966, 0.286], ["O", 0.4008, 0.3274, 0.228], ["O", 0.9562, 0.2345, 0.8787], ["O", 0.1344, 0.6062, 0.4957], ["O", 0.5953, 0.092, 0.3996], ["O", 0.5152, 0.3422, 0.6772], ["O", 0.0782, 0.6021, 0.6465], ["O", 0.9776, 0.01, 0.8345], ["O", 0.6481, 0.5671, 0.5672], ["O", 0.9377, 0.6622, 0.2716], ["Zr", 0.06, 0.7783, 0.7591], ["Zr", 0.3838, 0.882, 0.701], ["Zr", 0.3897, 0.1886, 0.6251], ["O", 0.2908, 0.8321, 0.6381], ["Si", 0.3441, 0.4725, 0.5909], ["O", 0.9005, 0.9063, 0.4347], ["H", 0.5692, 0.499, 0.2233], ["H", 0.4458, 0.2759, 0.2314], ["H", 0.8569, 0.3348, 0.2247], ["H", 0.0289, 0.6868, 0.281], ["H", 0.8927, 0.8506, 0.9225], ["H", 0.9619, 0.3216, 0.8777], ["H", 0.9738, 0.2183, 0.9119], ["H", 0.2055, 0.9688, 0.8296]]}, "structure_after_r2scan": {"lattice_angstrom": [[11.424, 0.0, 0.0], [-5.712, 9.894, 0.0], [0.0, 0.0, 27.485]], "sites_fractional": [["W", 0.0881, 0.6488, 0.0677], ["Se", 0.7551, 0.3155, 0.0068], ["Se", 0.7544, 0.317, 0.1278], ["W", 0.255, 0.9821, 0.0678], ["Se", 0.9223, 0.6494, 0.0066], ["Se", 0.9213, 0.6489, 0.1283], ["W", 0.0883, 0.1487, 0.0681], ["Se", 0.7554, 0.816, 0.0065], ["Se", 0.7533, 0.8142, 0.1276], ["W", 0.2545, 0.4822, 0.0678], ["Se", 0.9225, 0.1492, 0.0069], ["Se", 0.9209, 0.148, 0.1286], ["W", 0.4218, 0.8156, 0.0676], ["Se", 0.0882, 0.482, 0.007], ["Se", 0.0877, 0.482, 0.1287], ["W", 0.4211, 0.3153, 0.0674], ["Se", 0.0893, 0.9832, 0.0072], ["Se", 0.0882, 0.9817, 0.1288], ["W", 0.5873, 0.6482, 0.0666], ["Se", 0.2541, 0.3154, 0.0071], ["Se", 0.2547, 0.3157, 0.129], ["W", 0.7548, 0.9822, 0.0674], ["Se", 0.42, 0.6484, 0.0066], ["Se", 0.4224, 0.649, 0.1283], ["W", 0.5882, 0.1486, 0.0675], ["Se", 0.2549, 0.8155, 0.0069], ["Se", 0.255, 0.8152, 0.1286], ["W", 0.7548, 0.4831, 0.067], ["Se", 0.4213, 0.1484, 0.0068], ["Se", 0.4218, 0.1492, 0.1284], ["W", 0.9221, 0.8158, 0.0675], ["Se", 0.5873, 0.4812, 0.006], ["Se", 0.5874, 0.4824, 0.1272], ["W", 0.9217, 0.3155, 0.0678], ["Se", 0.5879, 0.9821, 0.0067], ["Se", 0.5888, 0.9824, 0.1285], ["O", 0.82, 0.5007, 0.6606], ["Si", 0.5745, 0.1109, 0.3445], ["O", 0.1504, 0.1971, 0.7436], ["O", 0.705, 0.6832, 0.3204], ["Zr", 0.6975, 0.9481, 0.7218], ["O", 0.9316, 0.4769, 0.5641], ["Si", 0.4681, 0.6098, 0.6907], ["Zr", 0.7346, 0.2917, 0.5443], ["O", 0.4538, 0.3235, 0.4256], ["O", 0.4403, 0.5604, 0.6336], ["Si", 0.0207, 0.3691, 0.3675], ["Zr", 0.0341, 0.4229, 0.6188], ["Zr", 0.8893, 0.5371, 0.4372], ["Zr", 0.2857, 0.608, 0.313], ["O", 0.1555, 0.0788, 0.4068], ["O", 0.7199, 0.1009, 0.5295], ["O", 0.8783, 0.2435, 0.5883], ["Si", 0.3603, 0.0571, 0.5147], ["Zr", 0.6602, 0.5062, 0.6325], ["O", 0.3078, 0.1595, 0.5], ["Zr", 0.2659, 0.3122, 0.2582], ["Zr", 0.7111, 0.6525, 0.7658], ["O", 0.5218, 0.1214, 0.5029], ["O", 0.2062, 0.3133, 0.4589], ["O", 0.7033, 0.8222, 0.7675], ["Si", 0.3141, 0.8706, 0.3331], ["O", 0.4421, 0.0888, 0.6754], ["O", 0.2961, 0.2836, 0.3259], ["O", 0.5578, 0.5111, 0.4812], ["O", 0.9745, 0.9353, 0.3184], ["O", 0.3606, 0.3379, 0.5786], ["O", 0.8934, 0.7445, 0.809], ["Zr", 0.36, 0.3475, 0.4955], ["Si", 0.0106, 0.6148, 0.5305], ["Si", 0.5936, 0.6876, 0.3545], ["O", 0.6099, 0.3178, 0.5906], ["O", 0.1804, 0.4815, 0.3652], ["Zr", 0.0571, 0.2023, 0.8064], ["O", 0.7744, 0.0043, 0.4546], ["O", 0.0087, 0.341, 0.783], ["O", 0.3071, 0.7764, 0.379], ["Zr", 0.2484, 0.7623, 0.4494], ["O", 0.8581, 0.9937, 0.576], ["O", 0.7165, 0.1782, 0.3168], ["O", 0.9043, 0.6389, 0.5012], ["Si", 0.976, 0.8699, 0.8464], ["O", 0.2539, 0.8084, 0.7467], ["O", 0.4683, 0.9715, 0.3165], ["O", 0.2002, 0.4453, 0.5892], ["O", 0.9819, 0.9905, 0.6789], ["O", 0.6173, 0.6196, 0.6953], ["O", 0.1469, 0.9698, 0.7354], ["O", 0.5068, 0.2059, 0.3422], ["O", 0.0974, 0.1356, 0.2494], ["O", 0.6953, 0.7522, 0.4851], ["O", 0.3592, 0.4886, 0.724], ["Si", 0.8406, 0.4821, 0.7185], ["Zr", 0.0459, 0.8896, 0.3786], ["Si", 0.6026, 0.6441, 0.5287], ["Si", 0.7597, 0.8597, 0.4415], ["O", 0.5146, 0.551, 0.3873], ["O", 0.8646, 0.1212, 0.7421], ["O", 0.1245, 0.8742, 0.8344], ["O", 0.1189, 0.7381, 0.564], ["O", 0.9783, 0.328, 0.3104], ["O", 0.2702, 0.9255, 0.4806], ["O", 0.0676, 0.8248, 0.6447], ["O", 0.8555, 0.0673, 0.2838], ["Si", 0.7438, 0.8629, 0.6049], ["O", 0.7089, 0.4655, 0.7467], ["Zr", 0.5971, 0.0121, 0.4657], ["Si", 0.9258, 0.2828, 0.733], ["Zr", 0.0283, 0.1406, 0.4458], ["O", 0.9353, 0.8227, 0.9021], ["O", 0.0518, 0.7358, 0.4112], ["O", 0.9856, 0.1786, 0.5127], ["Si", 0.865, 0.1243, 0.5511], ["Si", 0.1477, 0.7524, 0.6219], ["Zr", 0.8319, 0.7125, 0.2681], ["O", 0.2413, 0.3166, 0.828], ["O", 0.0087, 0.3365, 0.6833], ["O", 0.2406, 0.7538, 0.2914], ["O", 0.4415, 0.2342, 0.7692], ["O", 0.2464, 0.9635, 0.3491], ["O", 0.2378, 0.154, 0.6607], ["Si", 0.9572, 0.0114, 0.2701], ["O", 0.7206, 0.557, 0.2262], ["O", 0.2635, 0.4823, 0.2598], ["Zr", 0.3761, 0.3716, 0.775], ["O", 0.894, 0.7455, 0.715], ["O", 0.7012, 0.9206, 0.651], ["O", 0.9872, 0.2297, 0.3948], ["O", 0.7245, 0.5254, 0.4082], ["O", 0.4803, 0.6976, 0.3233], ["O", 0.8161, 0.7768, 0.6266], ["O", 0.8351, 0.2434, 0.2296], ["Si", 0.1331, 0.0826, 0.7042], ["O", 0.5778, 0.0309, 0.733], ["O", 0.4429, 0.8301, 0.4699], ["O", 0.4261, 0.5562, 0.5361], ["O", 0.9815, 0.58, 0.7437], ["O", 0.6246, 0.7686, 0.5685], ["O", 0.343, 0.0436, 0.5731], ["Zr", 0.5655, 0.2317, 0.7237], ["Si", 0.9409, 0.8352, 0.6655], ["O", 0.5435, 0.5267, 0.7997], ["O", 0.4766, 0.7557, 0.7013], ["Zr", 0.3409, 0.187, 0.3721], ["O", 0.8863, 0.8857, 0.2322], ["O", 0.7996, 0.3173, 0.7259], ["Si", 0.5745, 0.483, 0.4236], ["O", 0.9405, 0.4356, 0.3917], ["O", 0.669, 0.8109, 0.3927], ["O", 0.7798, 0.3666, 0.4809], ["Si", 0.8457, 0.2031, 0.2855], ["O", 0.4375, 0.3366, 0.23], ["O", 0.9639, 0.2334, 0.877], ["O", 0.0995, 0.5977, 0.4858], ["O", 0.5864, 0.0765, 0.4006], ["O", 0.5255, 0.3447, 0.6734], ["O", 0.0947, 0.6045, 0.6447], ["O", 0.9877, 0.0115, 0.8334], ["O", 0.6562, 0.5681, 0.5661], ["O", 0.979, 0.6935, 0.296], ["Zr", 0.0703, 0.7806, 0.7587], ["Zr", 0.3945, 0.8868, 0.6987], ["Zr", 0.3978, 0.1902, 0.6215], ["O", 0.3052, 0.8367, 0.6352], ["Si", 0.353, 0.4764, 0.5873], ["O", 0.9176, 0.9069, 0.4296], ["H", 0.6241, 0.4928, 0.2274], ["H", 0.4737, 0.278, 0.2365], ["H", 0.8306, 0.3246, 0.2251], ["H", 0.0684, 0.7055, 0.29], ["H", 0.8992, 0.8653, 0.9226], ["H", 0.9635, 0.3176, 0.8786], ["H", 0.9619, 0.2031, 0.9101], ["H", 0.2095, 0.9564, 0.8387]]}, "definitions": "The barrier for holes is the channel's valence edge less the insulator's, and that for electrons is the insulator's conduction edge less the channel's. By our own rule, the glass's valence edge passes over one filled level for every 20 anions, which in oxides usually puts it 0.2 to 0.7 eV under the highest, and with nitrogen can put it further. Its conduction edge passes over up to as many empty levels that are spread over fewer than ten atoms.", "run_times": ["r²SCAN and HSE06 on the channel in our DFT code, 2 runs (3 to 12 atoms): 24 to 45 s each on 16 vCPUs (AMD EPYC, Intel Xeon).", "melt, quench and vibrations of the glass with PET-MAD, 6 runs (108 atoms): 3,154 to 3,234 s each on 4 vCPUs (AMD EPYC).", "r²SCAN relaxation of the glass in our DFT code, 6 runs (108 atoms): 109 to 678 s each on 16 vCPUs (AMD EPYC, Intel Xeon).", "levels of the glass in our DFT code, once with HSE06 and twice with dielectric-dependent PBE0, 6 runs (108 atoms): 219 to 726 s each on 16 vCPUs (AMD EPYC, Intel Xeon).", "melt and quench of the film with PET-MAD, 16 runs (138 atoms): 2,340 to 4,537 s each on 4 vCPUs (AMD EPYC).", "relaxation of the sheet on the film with PET-MAD and D3, 16 runs (174 atoms): 453 to 1,020 s each on 4 vCPUs (AMD EPYC).", "r²SCAN+rVV10 relaxation of the stack in our DFT code, 15 runs (174 atoms): 90 to 253 s each on 16 vCPUs (AMD EPYC, Intel Xeon).", "r²SCAN+rVV10 relaxation of the stack in our DFT code, with no result as it stopped with an error, 2 runs: 234 to 244 s each on 16 vCPUs (AMD EPYC)."]}